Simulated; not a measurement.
{"formula": "CaHfN2", "space_group": "R-3m", "property": "relaxed structure and formation energy", "method": {"name": "r²SCAN", "program": "dft", "known_error": "On compounds other than oxides and halides in our tests, it missed measured formation enthalpies by 0.06 eV per atom and volumes by 1.6% on average. Its competing phases and elements may have used any of our builds. Put on one zero, their energies agreed within 0.13 meV per atom in nine of ten, but about one magnetic run in fifty ended in another state."}, "notes": ["A learned potential took the relaxation's first steps, and DFT finished it. No distortion of lower symmetry was looked for, except any that an order of spins or orbitals brings, so the crystal may be unstable against one.", "The values with spin–orbit coupling rest on a further run, with no atom moved. All the others leave it out.", "The hull is built from a list of measured and predicted phases of these elements, in the same method. Most of those were relaxed by a learned potential and then loosely by DFT, which in a few left the potential's cell as it was.", "In our tests the cohesive energies of 22 transition metals missed by 0.4 eV per atom on average, and a compound carries its elements' errors in proportion.", "The formation energy is relative to fcc Ca, hcp Hf and N₂ molecules.", "The relaxed crystal is itself among the listed phases, one from the Materials Project."], "values": {"formation_energy_eV_per_atom": -1.818, "energy_above_hull_meV_per_atom": 0, "cohesive_energy_eV_per_atom": 6.32, "band_gap_eV": 0.87, "gap_is_direct": false, "least_direct_gap_eV": 1.66, "density_g_per_cm3": 7.88, "volume_Å3_per_atom": 13.0, "magnetic_order": "none", "formation_energy_with_spin_orbit_eV_per_atom": -1.816, "band_gap_with_spin_orbit_eV": 0.83, "least_direct_gap_with_spin_orbit_eV": 1.57, "dimensions_of_bonding": 3, "is_polar": false, "nearest_neighbours_Å": {"Hf–N": 2.24, "Ca–N": 2.48}, "neighbours": {"Ca": "6 N at 2.48 Å [CaN₆ octahedron, angles 83 to 97°]", "Hf": "6 N at 2.24 Å and 6 Hf at 3.28 Å [HfN₆ octahedron, angles 86 to 94°]", "N": "3 Hf at 2.24 Å and 3 Ca at 2.48 Å"}, "shortest_distances_of_other_pairs_Å": {"Ca–Ca": 3.28, "Ca–Hf": 3.37}, "lowest_mixture_of_other_formulas": [{"formula": "CaHf4N6", "space_group": "Cmcm", "share_of_atoms": 0.55, "formation_energy_eV_per_atom": -1.866, "structure_is_from": "Alexandria"}, {"formula": "Ca4HfN4", "space_group": "P-1", "share_of_atoms": 0.45, "formation_energy_eV_per_atom": -1.353, "structure_is_from": "the Materials Project"}], "energy_above_that_mixture_meV_per_atom": -183}, "structure": {"cell": {"a": 3.279, "c": 16.746}, "sites": [["Ca", "3a", 0, 0, 0], ["Hf", "3b", 0, 0, 0.5], ["N", "6c", 0, 0, 0.2376]], "relaxed_in": "r²SCAN", "before_relaxation": {"source": "a calculated one from the Materials Project", "space_group": "R-3m", "cell": {"a": 3.275, "c": 16.761}, "sites": [["Ca", "3a", 0, 0, 0], ["Hf", "3b", 0, 0, 0.5], ["N", "6c", 0, 0, 0.2372]]}}, "notes_on_the_results": {"notes": ["Through its 6 N, Ca shares edges with 6 Ca and 6 Hf, and corners with 6 Hf. Through its 6 N, Hf shares edges with 6 Ca and 6 Hf, and corners with 6 Ca.", "Learned potentials relaxed some other structures of this formula and put them higher, and DFT didn't calculate them. The nearest is in space group Pnma, and is estimated to lie about 120 meV per atom higher.", "No moments survive from a start with parallel spins.", "The band gap is indirect, from Γ to the zone-boundary point k = (0, 0.5, 1). The least direct gap lies at the zone-boundary point k = (0, 0.5, 1). Here k is in the reciprocal axes of the conventional cell.", "At its size, the gap in r²SCAN is typically 20 to 40% too narrow, by our tests, and can be under half the real one."]}, "run_times": {"relaxation_and_ground_state": ["r²SCAN single point, 3 runs (4 atoms): from 3 s (256 k-points) to 6 s (196 k-points, spin-polarised) on 4 vCPUs, summing to 14 s.", "r²SCAN relaxation (4 atoms, 196 k-points, 6 steps): 4 s on 4 vCPUs (AMD EPYC 9R45).", "r²SCAN single point with band energies, 2 runs (4 atoms, 500 k-points): 3 s (bands at 8 k-points) and 12 s (bands at 213 k-points) on 4 vCPUs (AMD EPYC).", "r²SCAN+SOC single point with band energies (4 atoms, 256 k-points, bands at 10 k-points): 11 s on 4 vCPUs (Intel Xeon 6975P-C).", "Together these used 2.9 vCPU-minutes."]}}